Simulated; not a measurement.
{"formula": "Y2Pd2B2CN", "space_group": "P4mm", "property": "relaxed structure and formation energy", "method": {"name": "r²SCAN", "program": "dft", "known_error": "On alloys and other crystals with few anions or none in our tests, it missed measured formation enthalpies by 0.05 eV per atom and volumes by 1.5% on average. Its competing phases and elements may have used any of our builds. Put on one zero, their energies agreed within 0.13 meV per atom in nine of ten, but about one magnetic run in fifty ended in another state."}, "notes": ["A learned potential took the relaxation's first steps, and DFT finished it. No distortion of lower symmetry was looked for, except any that an order of spins or orbitals brings, so the crystal may be unstable against one.", "The hull is built from a list of measured and predicted phases of these elements, in the same method. Most of those were relaxed by a learned potential and then loosely by DFT, which in a few left the potential's cell as it was.", "In our tests the cohesive energies of 22 transition metals missed by 0.4 eV per atom on average, and a compound carries its elements' errors in proportion.", "The states at the Fermi level are averaged over about 0.1 eV.", "A label such as Y1 counts that element's sites, in the structure's order.", "Our list of phases has no other structure of this formula, so none was compared."], "structure": {"cell": {"a": 3.713, "c": 7.7}, "sites": [["Y", "1a", 0, 0, 0], ["Y", "1b", 0.5, 0.5, 0.3202], ["Pd", "2c", 0.5, 0, 0.6673], ["B", "1a", 0, 0, 0.4952], ["B", "1b", 0.5, 0.5, 0.8332], ["C", "1a", 0, 0, 0.3041], ["N", "1b", 0.5, 0.5, 0.0169]], "relaxed_in": "r²SCAN", "before_relaxation": {"source": "a calculated one from the Open Quantum Materials Database", "space_group": "P4mm", "cell": {"a": 3.73, "c": 7.717}, "sites": [["Y", "1a", 0, 0, 0], ["Y", "1b", 0.5, 0.5, 0.3188], ["Pd", "2c", 0.5, 0, 0.666], ["B", "1a", 0, 0, 0.4955], ["B", "1b", 0.5, 0.5, 0.8315], ["C", "1a", 0, 0, 0.3038], ["N", "1b", 0.5, 0.5, 0.0158]]}}, "values": {"formation_energy_eV_per_atom": -0.904, "energy_above_hull_meV_per_atom": 73, "cohesive_energy_eV_per_atom": 6.06, "band_gap_eV": 0.0, "states_at_fermi_level_per_eV_per_atom": 0.31, "unenhanced_sommerfeld_coefficient_mJ_per_K2_per_mol_of_atoms": 0.72, "density_g_per_cm3": 6.86, "volume_Å3_per_atom": 13.27, "magnetic_order": "none", "dimensions_of_bonding": 3, "is_polar": true, "nearest_neighbours_Å": {"B–N": 1.41, "B–C": 1.47, "Pd–B": 2.25, "Y–C": 2.34, "Y–N": 2.34}, "neighbours": {"Y1": "1 C at 2.34 Å, 4 N at 2.63 Å, 4 B at 2.92 Å, 4 Pd at 3.16 Å and 4 Y at 3.60 Å", "Y2": "1 N at 2.34 Å, 4 C at 2.63 Å, 4 B at 2.95 Å, 4 Pd at 3.25 Å and 4 Y at 3.60 Å", "Pd": "4 B (2 at 2.25 and 2 at 2.28 Å), 4 Pd at 2.63 Å and 4 Y (2 at 3.16 and 2 at 3.25 Å) [PdB₄ tetrahedron]", "B1": "1 C at 1.47 Å and 4 Pd at 2.28 Å", "B2": "1 N at 1.41 Å and 4 Pd at 2.25 Å", "C": "1 B at 1.47 Å and 5 Y (1 at 2.34 and 4 at 2.63 Å)", "N": "1 B at 1.41 Å and 5 Y (1 at 2.34 and 4 at 2.63 Å)"}, "lowest_mixture_of_other_formulas": [{"formula": "Y2Pd6B", "space_group": "R-3m", "share_of_atoms": 0.375, "formation_energy_eV_per_atom": -0.847, "structure_is_from": "Alexandria"}, {"formula": "YB2C2", "space_group": "P4/mbm", "share_of_atoms": 0.312, "formation_energy_eV_per_atom": -0.537, "structure_is_from": "the Materials Project"}, {"formula": "YN", "space_group": "Fm-3m", "share_of_atoms": 0.183, "formation_energy_eV_per_atom": -1.959, "structure_is_from": "the Materials Project"}, {"formula": "BN", "space_group": "P6_3/mmc", "share_of_atoms": 0.067, "formation_energy_eV_per_atom": -1.379, "structure_is_from": "the Materials Project"}, {"formula": "YB4", "space_group": "P4/mbm", "share_of_atoms": 0.062, "formation_energy_eV_per_atom": -0.66, "structure_is_from": "the Materials Project"}], "energy_above_that_mixture_meV_per_atom": 73}, "notes_on_the_results": {"notes": ["Through its 1 C and 4 N, Y1 shares edges with 8 Y, and corners with 4 Y (Y–N–Y 174°). Through its 4 C and 1 N, Y2 shares edges with 8 Y, and corners with 4 Y (Y–C–Y 175°). That count leaves out Pd and B.", "The formation energy is relative to hcp Y (ferromagnetic in r²SCAN, unlike the real metal; the moments lower that metal by about 40 meV per Y atom), fcc Pd (ferromagnetic in r²SCAN, unlike the real metal; the moments lower that metal by about 10 meV per Pd atom), α-rhombohedral B, graphite and N₂ molecules.", "No lower state came from starting with parallel spins."]}, "run_times": {"relaxation_and_ground_state": ["The learned potential PET-MAD, first guess at the structure, which DFT may not use (8 atoms): 12 s on 4 vCPUs (AMD EPYC).", "r²SCAN single point, 5 runs (8 atoms): from 10 s (72 k-points, spin-polarised) to 21 s (800 k-points) on 4 vCPUs (Intel Xeon), summing to 72 s.", "r²SCAN relaxation (8 atoms, 384 k-points, 5 steps): 18 s on 4 vCPUs (Intel Xeon).", "r²SCAN relaxation (8 atoms, 800 k-points, 4 steps): 7 s on 16 vCPUs (AMD EPYC).", "r²SCAN single point with band energies (8 atoms, 432 k-points, bands at 205 k-points): 34 s on 4 vCPUs (Intel Xeon).", "Together these used 11 vCPU-minutes."]}}